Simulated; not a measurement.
{"formula": "BaDy2CuO5", "space_group": "Pnma", "property": "relaxed structure and ground state", "method": {"name": "r²SCANh", "program": "our DFT code", "in_general": "The crystal is relaxed with density functional theory in our DFT code, a plane-wave PAW code, using r²SCANh, a hybrid of r²SCAN with a tenth of exact exchange, with spin. DFT starts from a learned potential's guess (PET-MAD or PET-OMat) where that lies near the starting structure, and from the starting structure too where the guess goes far. A few collinear magnetic orders are tried wherever a moment survives, and the relaxation keeps the starting symmetry unless such an order lowers it. All this is at 0 K, for perfectly ordered crystals, without zero-point energy, spin–orbit coupling, a Hubbard U or long-range dispersion forces. Here r²SCAN relaxes each crystal first and searches its magnetic orders. r²SCANh then relaxes it again on a coarser k-mesh, and its energy is corrected to the usual mesh by the change that r²SCAN shows between the two. That leaves an error of about 2 meV per atom in an insulator, and up to 20 in a metal. Where both functionals give a crystal no moments and a gap of over 0.15 eV, and r²SCAN shows that the coarser mesh displaces its structure, that is corrected in the same way.", "caveats": ["Holding 4f in the core can leave false steps in formation energy against La and Lu, which keep it in the valence. We haven't measured them in r²SCANh. A frozen 4f shell overstates the lanthanides' contraction. In our r²SCAN tests against measured cells, insulators' volumes were typically 2% too large with Pr or Nd and 1 to 2% too small with Dy to Tm, against 0.5% too large with Y, La or Lu.", "Our PAW files hold the 4f electrons of Dy in the core, as those of a trivalent ion, so its 4f moments and levels are left out unless a method treats that shell by name."]}, "notes": ["Dy is calculated as trivalent, with its 4f electrons held in the core, so their moment and levels are left out. Its PAW file is pslibrary's, regenerated by Quantum ESPRESSO 7.5's atomic code with an added f projector that was set by agreement with VASP.", "Holding 4f in the core can leave false steps in formation energy against La and Lu, which keep it in the valence. We haven't measured them in r²SCANh. A frozen 4f shell overstates the lanthanides' contraction. In our r²SCAN tests against measured cells, insulators' volumes were typically 2% too large with Pr or Nd and 1 to 2% too small with Dy to Tm, against 0.5% too large with Y, La or Lu."], "structure": {"cell": {"a": 12.121, "b": 5.645, "c": 7.127}, "sites": [["Ba", "4c", 0.0951, 0.25, 0.0689], ["Dy", "4c", 0.212, 0.25, 0.6152], ["Dy", "4c", 0.4259, 0.25, 0.8967], ["Cu", "4c", 0.3394, 0.25, 0.2843], ["O", "4c", 0.3998, 0.25, 0.5811], ["O", "8d", 0.0677, 0.5074, 0.6647], ["O", "8d", 0.2278, 0.0049, 0.3552]], "relaxed_in": "r²SCANh", "starting_structure": "a measured one from the Crystallography Open Database", "before_relaxation": {"space_group": "Pnma", "cell": {"a": 12.248, "b": 5.66, "c": 7.173}, "sites": [["Ba", "4c", 0.0955, 0.25, 0.0704], ["Dy", "4c", 0.2111, 0.25, 0.6158], ["Dy", "4c", 0.4259, 0.25, 0.8961], ["Cu", "4c", 0.3406, 0.25, 0.285], ["O", "4c", 0.4005, 0.25, 0.5683], ["O", "8d", 0.0643, 0.5044, 0.6628], ["O", "8d", 0.2338, 0.0038, 0.3352]]}}, "values": {"volume_Å3_per_atom": 13.55, "density_g_per_cm3": 8.25, "formation_energy_eV_per_atom": -3.042, "band_gap_eV": 3.0, "least_direct_gap_eV": 3.0, "magnetic_order_without_4f_moments": "antiferromagnetic", "net_spin_moment_without_4f_moments_μB_per_formula_unit": 0.0, "largest_atomic_spin_moment_without_4f_moments_μB": 0.68}, "measured": ["Measured at an unlisted temperature: a = 12.248 Å, b = 5.660 Å and c = 7.173 Å (Kan et al., Journal of the European Ceramic Society 21, 2593, 2001; COD 1526528). The relaxed volume is 1.9% smaller. In the measured cell, the relaxed fractional coordinates put every atom within 0.17 Å of its measured place."], "notes_on_the_results": {"notes": ["Relaxed BaDy₂CuO₅: space group Pnma, 36 atoms in the primitive cell, 13.55 Å³ per atom, 8.25 g/cm³", "Neighbours: Ba has 11 O at 2.60 to 3.24 Å. Dy1 has 7 O at 2.29 to 2.35 Å. Dy2 has 7 O at 2.27 to 2.37 Å and 1 Cu at 2.96 Å. Cu has 5 O (2 at 1.97, 2 at 2.00 and 1 at 2.24 Å) and 2 Dy at 2.82 and 2.96 Å [CuO₅ square pyramid]. O1 has 1 Cu at 2.24 Å, 2 Dy at 2.27 and 2.29 Å and 3 Ba (1 at 2.60 and 2 at 2.82 Å). O2 and O3 have 1 Cu at 1.97 to 2.00 Å, 3 Dy at 2.29 to 2.37 Å and 2 Ba at 2.94 to 3.24 Å. The shortest Ba–Cu distance is 3.27 Å, Dy–Dy 3.28 Å, Ba–Dy 3.53 Å and Ba–Ba 3.77 Å.", "DFT ends in this structure both from the starting structure and from a learned potential's guess. Those two relaxations were in r²SCAN, from whose result r²SCANh went on.", "Formation energy: −3.042 eV per atom, from bcc Ba (space group Im-3m), hcp Dy (space group P6_3/mmc, with weak ferromagnetic 5d moments in r²SCANh), fcc Cu (space group Fm-3m) and O₂ molecules.", "Magnetism: antiferromagnetic, with no net moment. Spins are opposed in half of the Cu–Cu pairs at 5.04 Å and in all at 5.64 Å. The spins form alternating (011) layers, 4.4 Å apart. The moments within atomic spheres, whose radii are about 0.4 of each atom's shortest bond and so grow with it, are Cu ±0.68, O2 ±0.08, O3 ±0.08 μB. Dy's 4f moment is left out, since its 4f electrons are held in the core. r²SCAN searched the magnetic orders from 14 collinear starts, and its best with opposed spins was then relaxed in r²SCANh, as were parallel spins. In r²SCANh it lies 10.4 meV per Cu below them. The hybrid's coarser k-mesh shifts r²SCAN's own difference between the two by 9 meV per Cu, and may shift the hybrid's by much of that. So that difference isn't given as the energy between orders. In r²SCAN itself, the best order with opposed spins lies 10.3 meV per Cu below parallel spins.", "r²SCAN had relaxed the crystal to 13.62 Å³ per atom.", "Band gap (r²SCANh): 3.00 eV, direct. That is in the zone of the magnetic cell, which is twice as large as the crystal's primitive cell and folds its bands. On this structure r²SCAN's gap is 1.60 eV, and direct."]}, "run_times": {"this_calculation": ["The learned potential PET-OMat, first guess at the structure, which DFT may not use (36 atoms): 8 s on 4 vCPUs (Intel Xeon).", "Our DFT code, r²SCAN single point, 20 runs (spin-polarised): from 13 s (36 atoms, 18 k-points, light settings) to 89 s (36 atoms, 96 k-points) on 16 vCPUs, summing to 11 min.", "Our DFT code, r²SCAN single point, 7 runs (36 atoms): from 15 s (18 k-points, light settings) to 40 s (18 k-points, spin-polarised, light settings) on 4 vCPUs (AMD EPYC), summing to 3.1 min.", "Our DFT code, r²SCAN relaxation, 2 runs (36 atoms, spin-polarised, 5 steps): 28 s (24 k-points) and 67 s (40 k-points) on 16 vCPUs.", "Our DFT code, r²SCANh single point, 2 runs (72 atoms, 3 k-points, spin-polarised): 4.8 to 6.8 min each on 32 vCPUs (AMD EPYC).", "Our DFT code, r²SCANh single point, 2 runs (36 atoms, 6 k-points, spin-polarised): 2.5 to 3.7 min each on 16 vCPUs.", "Our DFT code, PBEsol+U single point, 2 runs (72 atoms, 4 k-points, spin-polarised): 28 to 37 s each on 16 vCPUs.", "Our DFT code, PBEsol+U single point, 2 runs (36 atoms, 6 k-points, spin-polarised): 22 to 24 s each on 4 vCPUs (AMD EPYC).", "Our DFT code, PBEsol+U search for the lowest filling of the orbitals, 2 runs (spin-polarised, light settings): 18 s (36 atoms, 6 k-points) and 48 s (72 atoms, 4 k-points) on 4 vCPUs (AMD EPYC).", "Our DFT code, r²SCANh relaxation (72 atoms, 3 k-points, spin-polarised, 5 steps): 28 min on 32 vCPUs (Intel Xeon).", "Our DFT code, r²SCANh relaxation (36 atoms, 6 k-points, spin-polarised, 6 steps): 11 min on 16 vCPUs (AMD EPYC).", "Our DFT code, r²SCAN single point with band energies, 3 runs (72 atoms, 48 k-points, spin-polarised): from 92 s (bands at 24 k-points) to 2.8 min (bands at 55 k-points) on 16 vCPUs (AMD EPYC), summing to 6.2 min.", "Our DFT code, r²SCANh single point with band energies (72 atoms, 4 k-points, bands at 3 k-points, spin-polarised): 17 min on 32 vCPUs (AMD EPYC).", "Together these used 41 vCPU-hours."]}}